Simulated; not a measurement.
{"series": "Knocking Hf, kicked with all its shared ligands, off bare amorphous HfO₂, along the normal, after a modification (O replaced by 2 F)", "what_changes": "the coverage, and with it the site", "about": "These values are gathered from the members' own records, and the series may have further members that aren't given here. A pair of members is compared in the methods that have both. The methods disagree on it if two put it in opposite orders, each by more than any stated margin, and it's otherwise too close to tell if one is within that margin. Signs are counted likewise. A percentage is null where the mean size is within the margin. Agreement between methods doesn't show that they're right.", "quantities": [{"quantity": "the least kick that takes it off, in eV", "methods_and_checks": ["Molecular dynamics in r²SCAN in VASP, on few k-points, with each threshold found to within 3%. Where surfaces are compared, each has one site, chosen for its few bonds to the host, and beside a foreign atom if any is. It needn't be the easiest site. A group's atoms all get the same velocity, and the threshold for a recoil of just one of them could be quite different. A sample was searched again in other functionals. Three thresholds in r²SCAN were checked against electron-beam damage. A threshold's largest part is the energy to free an atom, which was checked by 24 elements' cohesive energies, without zero-point or spin–orbit terms. In r²SCAN those are a mean of 0.36 eV (6%) off, and the differences between elements 0.51 eV (25%), of which 94% have the right sign. The three thresholds meet the marks that were set beforehand, and those differences miss theirs, of 20%. Neither check has a surface of this sort, so it's unchecked."], "members": [{"member": "3 in the cell, or 2.5 per nm²: HfF₃ from atom 63, with 4 bonds to Hf and O", "note": "Its own record lists doubts.", "r²SCAN": 16.7}, {"member": "6 in the cell, or 5.0 per nm²: HfF₅ from atom 78, with 5 bonds to F and Hf", "note": "The search was stopped unfinished, for want of computing time. A kick of 7.104 eV took the Hf off, as HfF₄. The threshold may be lower. Its own record lists doubts."}, {"member": "9 in the cell, or 7.5 per nm²: HfF₅ from atom 61, with 6 bonds to F and Hf", "note": "HfF₄ leaves. Its own record lists doubts.", "r²SCAN": 8.93}]}, {"quantity": "the frozen removal energy, in eV", "methods_and_checks": ["In VASP, on few k-points. The energy to take the kicked atoms far away with every atom frozen, theirs and the slab's, as single points on the r²SCAN structure. The slab and the free atoms are each neutral, and each the lowest that a few starting spins led to. The other methods start from r²SCAN's electronic states, and only rVV10 has long-range dispersion. Nothing relaxes, so it's more than a desorption energy. It can't be measured."], "members": [{"member": "3 in the cell, or 2.5 per nm²: HfF₃ from atom 63, with 4 bonds to Hf and O", "note": "Its own record lists doubts.", "r²SCAN": 12.74, "r²SCAN+rVV10": 13.12, "PBEsol": 12.32, "RPBE": 10.54, "HSE06": 12.64}, {"member": "6 in the cell, or 5.0 per nm²: HfF₅ from atom 78, with 5 bonds to F and Hf", "note": "Its own record lists doubts.", "r²SCAN": 13.01, "r²SCAN+rVV10": 13.48, "PBEsol": 12.07, "RPBE": 10.28, "HSE06": 13.06}, {"member": "9 in the cell, or 7.5 per nm²: HfF₅ from atom 61, with 6 bonds to F and Hf", "note": "Its own record lists doubts.", "r²SCAN": 14.51, "r²SCAN+rVV10": 15.03, "PBEsol": 13.52, "RPBE": 11.25, "HSE06": 14.47}], "agreement": {"margin": 0.1, "all methods": {"on_each_member's_sign": {"agree": 3, "disagree": 0}, "on_each_pair's_order": {"agree": 2, "disagree": 1}}, "r²SCAN+rVV10 against r²SCAN": {"on_each_member's_sign": {"agree": 3, "disagree": 0}, "on_each_pair's_order": {"agree": 3, "disagree": 0}, "mean_difference": 0.457, "mean_absolute_difference_as_percent_of_the_mean_size": 3.4, "mean_absolute_difference_in_changes_between_members_as_percent_of_their_mean_size": 7.9}, "PBEsol against r²SCAN": {"on_each_member's_sign": {"agree": 3, "disagree": 0}, "on_each_pair's_order": {"agree": 2, "disagree": 1}, "mean_difference": -0.783, "mean_absolute_difference_as_percent_of_the_mean_size": 5.8, "mean_absolute_difference_in_changes_between_members_as_percent_of_their_mean_size": 32.2}, "RPBE against r²SCAN": {"on_each_member's_sign": {"agree": 3, "disagree": 0}, "on_each_pair's_order": {"agree": 2, "disagree": 1}, "mean_difference": -2.73, "mean_absolute_difference_as_percent_of_the_mean_size": 20.3, "mean_absolute_difference_in_changes_between_members_as_percent_of_their_mean_size": 59.9}, "HSE06 against r²SCAN": {"on_each_member's_sign": {"agree": 3, "disagree": 0}, "on_each_pair's_order": {"agree": 3, "disagree": 0}, "mean_difference": -0.03, "mean_absolute_difference_as_percent_of_the_mean_size": 0.5, "mean_absolute_difference_in_changes_between_members_as_percent_of_their_mean_size": 8.5}}}]}